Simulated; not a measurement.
{"formula": "RbSn3Cl7", "space_group": "C2/m", "property": "effective masses", "method": {"name": "r²SCAN+rVV10 without spin–orbit coupling or phonons, as the bare bands' conductivity masses, averaged over each edge's carriers at 300 K", "program": "The DFT code and BoltzTraP2 26.3.1", "known_error": "In our tests against HSE06 with spin–orbit coupling, r²SCAN's mean masses were 8% off for the electrons of 12 semiconductors and 13% off for the holes of nine, which were mostly too light."}, "notes": ["A carrier's mass is the harmonic mean over directions.", "The distance to the next band is the least at one k-point, among the states within 0.1 eV of the edge.", "Spin–orbit coupling on its heavy atoms can change the masses markedly.", "Coordinates of k are in the reciprocal axes of the conventional cell.", "The remaining notes are on the crystal's structure and ground state.", "The gap of a halide in r²SCAN+rVV10 is typically 25 to 35% too narrow, by our tests."], "values": {"electron_mass_mₑ": 0.53, "electron_masses_by_direction_mₑ": {"at 6° from [101]": 0.32, "along b": 0.46, "at 20° from [10−1]": 2.8}, "electron_density_of_states_mass_mₑ": 1.1, "effective_density_of_conduction_states_at_300_K_per_cm3": 2.9e+19, "conduction_bottom_at": "near k = (0.01, 0.43, 0.48)", "distance_to_the_next_conduction_band_eV": 0.68, "hole_mass_mₑ": 1.3, "hole_masses_by_direction_mₑ": {"at 4° from [101]": 0.81, "along b": 1.3, "at 11° from [10−1]": 4.1}, "hole_density_of_states_mass_mₑ": 3.1, "effective_density_of_valence_states_at_300_K_per_cm3": 1.4e+20, "valence_top_at": "near k = (0, 0.88, 0)", "distance_to_the_next_valence_band_eV": 0.04}, "structure": {"cell": {"a": 8.908, "b": 10.406, "c": 6.981, "beta": 106.25}, "sites": [["Rb", "2a", 0, 0, 0], ["Sn", "2b", 0, 0.5, 0], ["Sn", "4h", 0, 0.2703, 0.5], ["Cl", "2c", 0, 0, 0.5], ["Cl", "4i", 0.3464, 0, 0.2988], ["Cl", "8j", 0.18, 0.2955, 0.2201]], "relaxed_in": "r²SCAN+rVV10", "starting_structure": "a calculated one from the Alexandria database"}, "ground_state": {"method": "r²SCAN+rVV10", "program": "dft", "energy_above_hull_meV_per_atom": 79, "magnetic_order": "none"}, "run_times": {"this_property": ["r²SCAN+rVV10 single point with band energies, 6 runs (11 atoms, 36 k-points): from 9 s (bands at 52 k-points) to 21 s (bands at 320 k-points) on 16 vCPUs (Intel Xeon), summing to 1.7 min.", "r²SCAN+rVV10 single point with band energies (11 atoms, 36 k-points, bands at 2 k-points): 11 s on 4 vCPUs (Intel Xeon).", "BoltzTraP2, band interpolation and Boltzmann transport (11 atoms, 4 bands, 796 irreducible k-points): 27 s on 4 vCPUs (AMD EPYC).", "Together these used 29 vCPU-minutes."]}}